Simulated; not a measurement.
{"formula": "TeO3", "space_group": "R-3c", "property": "electronic permittivity and Born charges", "method": {"name": "HSE06 perturbation theory, with the ions held, on the structure from r²SCAN", "program": "dft", "known_error": "In our tests of HSE06 on 19 crystals without moments, the electronic permittivity was typically 2% from the measured one, and at worst 35% too low."}, "notes": ["The indices and the reflectance, at normal incidence, hold well below the gap and above the vibrations, and the polarisability is by Clausius and Mossotti's relation. A single permittivity is a mean over directions, and the single index and the reflectance follow from the mean electronic permittivity. The principal indices are listed lowest first, and the birefringence is their spread.", "Tensors have x along a and y in the plane of a and b, and a Born tensor is that of the atom at its site's listed position, with a row for each direction of the field.", "The structure's stability wasn't tested in HSE06.", "The values leave out spin–orbit coupling.", "The remaining notes are on the crystal's structure and ground state.", "The gap in r²SCAN is typically 20 to 30% too narrow, by our tests."], "values": {"electronic_permittivity": 4.26, "refractive_index": 2.06, "principal_refractive_indices": [2.036, 2.036, 2.118], "birefringence": 0.083, "reflectance_below_the_gap": 0.121, "electronic_polarisability_Å3_per_formula_unit": 5.74, "electronic_permittivity_tensor": [[4.14, 0, 0], [0, 4.14, 0], [0, 0, 4.49]], "born_charges_e": [{"site": "Te", "mean": 5.98, "tensor": [[5.81, -1.59, 0], [1.59, 5.81, 0], [0, 0, 6.32]]}, {"site": "O", "mean": -1.99, "tensor": [[-1.32, 0, 0], [0, -2.55, -1.05], [0, -1.1, -2.11]]}]}, "structure": {"cell": {"a": 4.945, "c": 13.079}, "sites": [["Te", "6b", 0, 0, 0], ["O", "18e", 0.3644, 0, 0.25]], "relaxed_in": "r²SCAN", "starting_structure": "a measured one from the Crystallography Open Database"}, "ground_state": {"method": "r²SCAN", "program": "dft", "energy_above_hull_meV_per_atom": 0, "magnetic_order": "none"}, "run_times": {"this_property": ["HSE06 single point (8 atoms, 4×4×4 k-mesh): 32 s on 16 vCPUs (AMD EPYC).", "HSE06 DFPT permittivity and Born charges with their ground state (8 atoms, 4×4×4 k-mesh, 4×4×4 k-mesh for the field's response in a reduced basis, 3×3×3 k-mesh for the exact exchange in that response): 2.2 min on 16 vCPUs (AMD EPYC).", "Together these used 43 vCPU-minutes."]}}